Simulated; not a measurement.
{"formula": "Cu6Sn5", "space_group": "C2/c", "property": "electric field gradients and quadrupole couplings", "method": {"name": "r²SCAN", "program": "dft", "known_error": "In our tests on 74 crystals, 83 quadrupole couplings of various elements lay typically 10% from the measured ones, and within 25% four times in five, though small ones can be far off."}, "notes": ["The gradients are for atoms at rest. Vzz is the tensor's principal value of largest size. A coupling is the size of eQVzz/h, for the isotope's tabulated quadrupole moment Q (Stone, IAEA, INDC(NDS)-0833, 2021). A site's number counts its element's sites in the structure's order.", "Spin–orbit coupling is left out, which can move the gradients at and beside Sn. In our tests it moved some heavy elements' by next to nothing, and Bi's in Bi₂Se₃ by over half.", "The remaining notes are on the crystal's structure and ground state.", "r²SCAN puts grey tin, the reference for Sn, about 0.1 eV per atom too far below white tin, the metal (against the real difference in Mehl et al., arXiv:2010.07168). So a metal's formation energy can be about 0.1 eV too high for each Sn atom, as our fit to measured intermetallics also finds, with a wide scatter. That changes its energy above the hull only where elemental Sn is a competing phase."], "caution": "Some of these results are doubtful; see the notes after them.", "structure": {"cell": {"a": 10.985, "b": 7.276, "c": 9.831, "beta": 98.58}, "sites": [["Cu", "4a", 0, 0, 0], ["Cu", "4e", 0, 0.1613, 0.25], ["Cu", "8f", 0.1013, 0.4749, 0.2034], ["Cu", "8f", 0.1938, 0.0047, 0.8914], ["Sn", "4e", 0, 0.801, 0.25], ["Sn", "8f", 0.1081, 0.3373, 0.4706], ["Sn", "8f", 0.2137, 0.1556, 0.1429]], "relaxed_in": "r²SCAN", "starting_structure": "a measured one from the Crystallography Open Database"}, "values": {"sites": {"Cu1": {"Vzz_1e21_V_per_m2": -3.05, "asymmetry": 0.61, "Vzz_axis": "towards a neighbouring Cu", "isotope": "63Cu", "quadrupole_coupling_size_MHz": 16.2, "highest_NQR_line_MHz": 8.6}, "Cu2": {"Vzz_1e21_V_per_m2": 0.75, "asymmetry": 0.89, "Vzz_axis": "at 64° to its shortest bond (to Cu)", "isotope": "63Cu", "quadrupole_coupling_size_MHz": 3.97, "highest_NQR_line_MHz": 2.24}, "Cu3": {"Vzz_1e21_V_per_m2": -2.65, "asymmetry": 0.43, "Vzz_axis": "towards a neighbouring Cu", "isotope": "63Cu", "quadrupole_coupling_size_MHz": 14.1, "highest_NQR_line_MHz": 7.26}, "Cu4": {"Vzz_1e21_V_per_m2": -2.53, "asymmetry": 0.47, "Vzz_axis": "towards a neighbouring Cu", "isotope": "63Cu", "quadrupole_coupling_size_MHz": 13.5, "highest_NQR_line_MHz": 6.98}, "Sn1": {"Vzz_1e21_V_per_m2": -12.9, "asymmetry": 0.39}, "Sn2": {"Vzz_1e21_V_per_m2": -12.0, "asymmetry": 0.31}, "Sn3": {"Vzz_1e21_V_per_m2": 2.61, "asymmetry": 0.56}}}, "ground_state": {"method": "r²SCAN", "program": "dft", "energy_above_hull_meV_per_atom": 19, "magnetic_order": "none"}, "notes_on_the_results": {"notes": ["At Cu2, a coarser mesh of k-points changes the gradient by 13%.", "By Löwdin's projections, Cu1's d orbitals hold 9.75 electrons, and dxy + dx²−y² − (dxz + dyz)/2 − dz² is 0.00, with z along the axis of Vzz; Cu3's d orbitals hold 9.74 electrons, and dxy + dx²−y² − (dxz + dyz)/2 − dz² is −0.01, with z along the axis of Vzz; Cu4's d orbitals hold 9.73 electrons, and dxy + dx²−y² − (dxz + dyz)/2 − dz² is −0.01, with z along the axis of Vzz. These counts move charge from anions to cations, so they compare only between sites with like neighbours, and to about 0.03 electron. A positive imbalance makes Vzz more positive, but uneven p orbitals, which aren't counted, often outweigh it.", "At Sn1, Sn2 and Sn3, a coarser mesh of k-points may change the gradient by up to a quarter, or by 0.04 × 10²¹ V/m² where it is small.", "Where the asymmetry is near 1, Vzz's sign and axis say little."]}, "run_times": {"this_property": ["r²SCAN single point with electric field gradients, 2 runs (22 atoms): 42 s (256 k-points) and 66 s (540 k-points) on 16 vCPUs.", "r²SCAN single point (22 atoms, 256 k-points): 45 s on 16 vCPUs (AMD EPYC).", "Together these used 41 vCPU-minutes."]}}